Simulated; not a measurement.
{"material": "amorphous SiO₂/largely crystalline HfO₂ with an oxide layer of 75% Pm and 25% Ce", "family": "dipole layers between amorphous silica and largely crystalline hafnia", "design": {"dopant": "Ce", "codopant": "Pm", "share": 75}, "added_cations_1e14_per_cm2": {"Ce": 1.81, "Pm": 5.44}, "method": "Learned potentials made this structure. NEP89 quenched the two films, and PET-MAD relaxed them, and then, with every mass set to 25 u, melted the middle of the stack at 5000 K, held it at 3200 K for 4.5 ps, cooled it to 1400 K in 9 ps and then to 100 K, and relaxed it. r²SCAN in our DFT code at 500 eV (PAW, Γ point, dipole correction) then relaxed it for up to 12 steps, towards 0.12 eV/Å. Atoms tagged 0 stayed where the potentials put them, and those tagged 2 moved as one body. The undoped stacks' and crystalline oxides' values were calculated beforehand in our DFT code, with the same PAW files. A threshold shift is the vacuum step of a blank, which is the same stack with a layer of HfO₂, less this stack's. The learned potential is poor for open 4f shells, so it melted La in place of Pm, and only the DFT relaxation tells the two apart. There Pm is trivalent, with its 4f electrons held in the core, so their levels are left out of the gap.", "check_against_measurements": "This method missed its check: for six elements, differences between mean shifts were 0.32 V off, where 0.25 was allowed and predicting no change gives 0.44. That supports a large change's direction, and not its size. The other quantities are unchecked. No measured shift was compared for Ce. No measured shift was compared for Pm.", "limits": "There is no silicon channel, gate metal or fixed charge, and the layer was put at the interface by hand. The potentials have no explicit long-range electrostatics. PET-MAD's energies favour large dipoles more than r²SCAN's do, so it probably exaggerates differences between layers. The slab's free faces can set its gap. The melt's height is fixed by an assumed volume for each oxide, which the added thickness mostly repeats.", "note": "This is one small glass. Its step scatters from glass to glass by 0.6 to 1.2 V, depending on the layer, so only the mean of many is a prediction. A state's shares are as our DFT code divides it among the atoms, and another division would give other shares.", "caution": "Some of these results are doubtful; see the notes after them.", "zero_of_the_shifts": "The blank only adds HfO₂ to HfO₂, which should shift nothing, yet its vacuum step lies 0.26 ± 0.05 V from that of the stack with no layer, for an unknown cause. So the zero of these shifts is unsure by about that much, and those from the blank were mostly more negative than the measured ones.", "threshold_shift_of_all_cells_V": {"mean": -0.546, "standard_error": 0.064, "cells": 127, "mean_from_the_stack_with_no_layer": -0.279}, "r2SCAN": {"vacuum_step_hafnia_less_silica_eV": -1.105, "slab_gap_eV": 1.415, "highest_filled_state_shares": {"Si": 0.02, "O": 0.95, "Hf": 0.0, "Ce": 0.0, "Pm": 0.03}, "lowest_empty_state_shares": {"Si": 0.0, "O": 0.04, "Hf": 0.0, "Ce": 0.96, "Pm": 0.0}, "threshold_shift_V": -0.421, "largest_force_left_eV_per_angstrom": 0.106, "dopants": {"Ce": {"effective_coordination_number": 4.08, "oxygen_bond_angstrom": 2.186, "share_of_its_oxygens_on_Si": 0.1, "share_of_its_oxygens_on_Hf": 0.5}, "Pm": {"effective_coordination_number": 5.73, "oxygen_bond_angstrom": 2.397, "share_of_its_oxygens_on_Si": 0.36, "share_of_its_oxygens_on_Hf": 0.48}}, "Si_O_Si_bridges": 44, "oxygens_on_one_Si": 8, "O_O_bonds": 0}, "structure_from_the_learned_potentials": {"cell_angstrom": [10.5, 10.5, 30.0], "elements": "Si Si O O Si O Si O Si Si O O O O O O Si O O Si O O Si O O O O O Si O O O O Si O O Si Si O O Si O Si Si O O Si Si O O O O O O Si O O O O O O O Si O O Si O Si Si O O Si O O O Hf Hf O Hf Hf O Hf Hf O O O O O O Hf O O O O O O O O O Hf Hf O O O Hf Hf O O O Hf O O O O Hf O Hf O O Hf Hf O Hf Hf Hf Hf O O O O O Hf O Hf O O O O O Hf O O O Hf O O Ce O Pm O O O O Pm O O Pm O Pm O O Pm Ce O Pm", "tags": "101011110001111000100001101100000001100111100011101010011100011000010001112212221112122122111221222121121112122221211122121121211122221121211122111111111111111111111", "positions_angstrom": [[8.469, 4.244, 12.969], [3.743, 7.962, 6.447], [0.785, 10.238, 9.488], [6.683, 7.696, 8.342], [7.543, 5.688, 15.478], [1.213, 7.713, 9.839], [7.144, 10.335, 11.9], [2.676, 5.577, 9.502], [7.82, 4.75, 7.5], [2.595, 2.684, 7.776], [5.491, 1.182, 6.613], [3.469, 0.76, 13.498], [7.126, 4.03, 12.008], [6.082, 0.489, 12.964], [3.382, 7.171, 11.867], [7.615, 5.301, 9.018], [2.109, 6.927, 8.756], [10.08, 1.79, 8.612], [5.975, 6.779, 10.748], [6.416, 6.373, 9.226], [4.412, 10.348, 8.575], [3.906, 3.559, 8.095], [4.159, 0.345, 7.039], [10.194, 0.25, 12.947], [5.512, 8.132, 13.09], [9.396, 4.462, 7.336], [4.88, 2.853, 12.837], [4.417, 1.018, 10.973], [6.806, 7.455, 6.73], [1.114, 6.364, 7.624], [6.284, 1.548, 9.109], [2.072, 2.208, 9.212], [2.573, 7.153, 5.594], [4.028, 4.717, 9.216], [5.128, 5.672, 8.563], [9.229, 2.755, 13.076], [0.007, 8.8, 9.626], [6.64, 1.864, 7.544], [7.368, 5.939, 6.474], [0.054, 8.239, 13.535], [9.572, 1.519, 12.118], [9.562, 5.326, 12.591], [9.67, 9.208, 12.644], [9.496, 8.738, 6.802], [3.752, 9.564, 6.146], [1.523, 3.654, 7.103], [4.666, 1.263, 12.572], [0.738, 1.371, 9.634], [4.69, 4.149, 10.603], [0.493, 5.216, 5.407], [6.176, 5.64, 16.355], [6.892, 3.44, 7.267], [8.589, 5.641, 16.805], [9.544, 8.254, 8.363], [1.056, 6.641, 6.032], [7.849, 4.446, 14.499], [6.344, 9.874, 10.563], [0.271, 1.888, 11.086], [3.296, 7.754, 8.011], [2.926, 1.389, 6.885], [8.011, 1.134, 7.146], [9.75, 8.82, 11.043], [5.49, 4.151, 12.047], [10.473, 7.84, 5.849], [5.292, 7.533, 6.114], [9.605, 1.288, 7.118], [10.063, 10.273, 6.737], [5.342, 0.414, 9.786], [0.107, 3.94, 6.399], [7.954, 8.522, 6.26], [10.096, 2.412, 6.01], [4.971, 6.994, 12.112], [0.529, 2.158, 21.014], [8.556, 2.216, 20.524], [1.91, 3.992, 22.776], [8.63, 0.491, 24.158], [7.266, 2.272, 19.011], [4.628, 7.497, 22.583], [3.383, 0.493, 24.168], [6.044, 2.243, 23.058], [0.566, 0.582, 18.751], [1.614, 9.229, 18.845], [9.907, 4.178, 17.405], [9.88, 3.995, 22.572], [7.071, 8.699, 17.315], [9.879, 0.494, 22.576], [4.679, 2.246, 24.534], [5.525, 9.168, 20.689], [4.629, 0.497, 22.58], [0.796, 5.743, 23.058], [3.208, 10.396, 19.176], [3.195, 5.644, 20.787], [8.604, 4.583, 19.212], [9.878, 7.494, 22.573], [1.909, 7.495, 22.778], [4.296, 8.208, 15.795], [9.927, 2.246, 24.532], [7.487, 9.244, 24.582], [7.486, 5.739, 24.587], [7.106, 9.328, 19.1], [6.044, 9.243, 23.06], [6.013, 3.946, 18.814], [0.671, 3.829, 18.993], [2.236, 2.244, 24.593], [9.586, 7.646, 20.494], [9.804, 0.518, 20.401], [5.817, 5.723, 20.936], [2.237, 9.244, 24.593], [0.609, 9.289, 20.821], [3.381, 7.493, 24.17], [7.158, 0.493, 22.766], [4.629, 4.001, 22.582], [1.909, 0.493, 22.78], [1.174, 9.106, 16.898], [0.796, 2.243, 23.062], [3.461, 2.381, 20.078], [6.934, 5.774, 18.405], [7.908, 7.259, 19.474], [9.928, 9.24, 24.532], [8.632, 7.49, 24.159], [9.89, 3.794, 20.561], [7.485, 2.241, 24.581], [4.574, 0.688, 20.4], [4.49, 7.248, 20.417], [0.795, 9.242, 23.061], [1.709, 5.826, 19.225], [7.159, 3.993, 22.768], [3.241, 3.478, 15.966], [0.375, 2.916, 16.255], [1.919, 4.161, 13.331], [7.155, 7.491, 22.774], [3.381, 3.993, 24.169], [9.928, 5.741, 24.529], [8.632, 3.991, 24.157], [8.537, 9.373, 20.703], [8.475, 0.351, 18.711], [4.678, 5.744, 24.544], [5.851, 2.327, 20.923], [2.236, 5.744, 24.589], [4.528, 4.088, 20.334], [0.304, 5.748, 20.863], [0.235, 7.552, 18.903], [4.68, 9.246, 24.539], [6.042, 5.741, 23.065], [8.491, 2.628, 17.432], [9.113, 9.82, 15.668], [9.986, 0.71, 16.705], [7.961, 7.089, 14.843], [1.333, 6.23, 12.567], [8.024, 9.291, 12.806], [2.812, 7.596, 19.211], [1.846, 0.872, 15.812], [5.322, 6.887, 18.667], [3.618, 5.902, 16.259], [1.918, 6.905, 14.879], [0.946, 5.667, 17.249], [10.281, 7.492, 15.959], [3.267, 4.645, 18.509], [2.686, 9.213, 14.777], [8.224, 0.962, 11.401], [5.956, 0.676, 18.905], [6.506, 8.866, 15.067], [2.09, 2.566, 14.476], [5.12, 5.493, 12.872], [2.448, 2.382, 17.948]]}, "structure_after_r2SCAN": {"cell_angstrom": [10.5, 10.5, 30.0], "elements": "Si Si O O Si O Si O Si Si O O O O O O Si O O Si O O Si O O O O O Si O O O O Si O O Si Si O O Si O Si Si O O Si Si O O O O O O Si O O O O O O O Si O O Si O Si Si O O Si O O O Hf Hf O Hf Hf O Hf Hf O O O O O O Hf O O O O O O O O O Hf Hf O O O Hf Hf O O O Hf O O O O Hf O Hf O O Hf Hf O Hf Hf Hf Hf O O O O O Hf O Hf O O O O O Hf O O O Hf O O Ce O Pm O O O O Pm O O Pm O Pm O O Pm Ce O Pm", "tags": "101011110001111000100001101100000001100111100011101010011100011000010001112212221112122122111221222121121112122221211122121121211122221121211122111111111111111111111", "positions_angstrom": [[8.51, 4.213, 12.7], [3.743, 7.962, 6.447], [0.887, 10.186, 9.296], [6.683, 7.696, 8.342], [7.398, 5.61, 15.06], [1.199, 7.682, 9.854], [7.118, 10.24, 11.81], [2.659, 5.554, 9.461], [7.82, 4.75, 7.5], [2.595, 2.684, 7.776], [5.491, 1.182, 6.613], [3.499, 0.644, 13.393], [7.123, 4.009, 11.817], [6.129, 0.426, 12.92], [3.361, 7.048, 11.679], [7.615, 5.301, 9.018], [2.109, 6.927, 8.756], [10.08, 1.79, 8.612], [6.005, 6.759, 10.737], [6.416, 6.373, 9.226], [4.412, 10.348, 8.575], [3.906, 3.559, 8.095], [4.159, 0.345, 7.039], [10.031, 0.2, 13.032], [5.375, 8.175, 12.911], [9.396, 4.462, 7.336], [4.947, 2.805, 12.82], [4.445, 1.029, 10.948], [6.806, 7.455, 6.73], [1.114, 6.364, 7.624], [6.284, 1.548, 9.109], [2.072, 2.208, 9.212], [2.573, 7.153, 5.594], [4.028, 4.717, 9.216], [5.128, 5.672, 8.563], [9.266, 2.738, 12.822], [0.048, 8.808, 9.567], [6.64, 1.864, 7.544], [7.368, 5.939, 6.474], [0.064, 8.146, 13.33], [9.541, 1.403, 12.017], [9.585, 5.306, 12.328], [9.607, 9.147, 12.567], [9.496, 8.738, 6.802], [3.752, 9.564, 6.146], [1.523, 3.654, 7.103], [4.718, 1.215, 12.546], [0.778, 1.296, 9.564], [4.661, 4.118, 10.588], [0.493, 5.216, 5.407], [5.974, 5.471, 15.8], [6.892, 3.44, 7.267], [8.364, 5.599, 16.427], [9.544, 8.254, 8.363], [1.056, 6.641, 6.032], [7.95, 4.322, 14.257], [6.306, 9.809, 10.484], [0.342, 1.613, 11.076], [3.296, 7.754, 8.011], [2.926, 1.389, 6.885], [8.011, 1.134, 7.146], [9.772, 8.98, 10.949], [5.496, 4.113, 11.995], [10.473, 7.84, 5.849], [5.292, 7.533, 6.114], [9.605, 1.288, 7.118], [10.063, 10.273, 6.737], [5.342, 0.41, 9.764], [0.107, 3.94, 6.399], [7.954, 8.522, 6.26], [10.096, 2.412, 6.01], [4.926, 6.95, 12.012], [0.277, 1.943, 20.367], [8.298, 1.964, 19.899], [1.652, 3.767, 22.126], [8.372, 0.266, 23.508], [7.033, 2.089, 18.358], [4.371, 7.272, 21.932], [3.125, 0.268, 23.517], [5.786, 2.018, 22.407], [0.347, 0.403, 18.107], [1.373, 9.047, 18.24], [9.593, 3.952, 16.761], [9.623, 3.771, 21.922], [6.846, 8.094, 17.001], [9.622, 0.269, 21.926], [4.421, 2.022, 23.884], [5.292, 8.928, 20.062], [4.371, 0.272, 21.93], [0.539, 5.518, 22.408], [2.994, 10.116, 18.584], [2.912, 5.425, 20.181], [8.27, 4.238, 18.583], [9.62, 7.27, 21.923], [1.652, 7.27, 22.128], [4.228, 8.146, 15.521], [9.67, 2.021, 23.882], [7.23, 9.019, 23.932], [7.229, 5.514, 23.937], [6.898, 9.129, 18.6], [5.786, 9.018, 22.41], [5.744, 3.722, 18.161], [0.362, 3.563, 18.334], [1.979, 2.019, 23.943], [9.366, 7.427, 19.865], [9.565, 0.308, 19.75], [5.55, 5.5, 20.277], [1.98, 9.019, 23.942], [0.388, 9.076, 20.181], [3.124, 7.269, 23.519], [6.901, 0.268, 22.116], [4.371, 3.776, 21.932], [1.651, 0.269, 22.129], [0.994, 8.944, 16.28], [0.539, 2.018, 22.411], [3.225, 2.138, 19.395], [6.682, 5.643, 17.911], [7.606, 6.952, 19.15], [9.671, 9.015, 23.882], [8.375, 7.265, 23.509], [9.608, 3.549, 19.923], [7.228, 2.016, 23.931], [4.348, 0.476, 19.746], [4.167, 7.006, 19.785], [0.538, 9.018, 22.411], [1.42, 5.582, 18.575], [6.902, 3.769, 22.117], [3.043, 3.38, 15.496], [0.16, 2.716, 15.654], [1.951, 4.068, 12.781], [6.898, 7.266, 22.124], [3.124, 3.768, 23.518], [9.67, 5.516, 23.879], [8.374, 3.766, 23.507], [8.319, 9.162, 20.119], [8.249, 0.113, 18.09], [4.421, 5.519, 23.894], [5.603, 2.116, 20.276], [1.978, 5.519, 23.938], [4.264, 3.866, 19.654], [0.022, 5.531, 20.188], [-0.108, 7.421, 18.182], [4.423, 9.021, 23.888], [5.784, 5.516, 22.415], [8.267, 2.345, 16.763], [8.809, 9.472, 15.354], [9.839, 0.51, 16.043], [7.81, 6.978, 14.376], [1.351, 6.151, 12.368], [7.964, 9.14, 12.66], [2.487, 7.352, 18.581], [1.719, 0.751, 15.462], [4.859, 6.454, 18.021], [3.618, 5.8, 15.886], [1.904, 6.759, 14.534], [0.614, 5.428, 16.664], [10.138, 7.28, 15.568], [2.955, 4.415, 17.925], [2.601, 9.09, 14.515], [8.208, 0.854, 11.292], [5.744, 0.439, 18.268], [6.414, 8.705, 14.819], [1.979, 2.491, 13.991], [5.151, 5.474, 12.822], [2.125, 2.228, 17.351]]}, "notes_on_the_results": {"known_limit": "Where our DFT code holds a lanthanide's 4f shell in the core, it uses pslibrary's PAW files with an added f projector. That projector was set by agreement with VASP, so a repeat in VASP isn't wholly independent. "}, "run_times": ["melt and quench of 2 cells with the learned potential PET-MAD, 64 runs (165 atoms): 2,588 to 6,067 s each on 4 vCPUs (AMD EPYC, Intel Xeon).", "r²SCAN relaxation in our DFT code, 128 runs (165 atoms): 529 to 2,604 s each on 16 vCPUs (AMD EPYC, Intel Xeon).", "HSE06 single point in our DFT code, 4 runs (165 atoms): 817 to 1,322 s each on 16 vCPUs (AMD EPYC, Intel Xeon)."]}